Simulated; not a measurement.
{"formula": "Zr2Se3S", "space_group": "Pmn2_1", "property": "point defect", "of": {"defect": "S vacancy"}, "method": {"name": "DD-RSH-CAM supercell at one k-point, with the atoms held where r²SCAN+rVV10 left them after a search in PBEsol, and corrected for its size", "program": "VASP 6.6.1, with our DFT code for the band gap and the permittivities, and pydefect 0.10.1 for the correction", "known_error": "Seven anion vacancies' levels were 0.2 eV from measured ones on average."}, "notes": ["VASP then ran DD-RSH-CAM on three of the defect's structures and on the perfect cell, with the atoms held. Those are the states that were stable in r²SCAN or might become so, and the hybrid hasn't tested any other charge. The valence-band top is the perfect cell's highest level, moved by r²SCAN's step from its k-point to the true top, and the gap of 1.3 eV is DD-RSH-CAM's by our DFT code. DD-RSH-CAM's share of exact exchange falls from 100% at short range to 10% at long range, which is the inverse of the crystal's electronic permittivity, and is half way between at 0.4 Å. Where a band edge is made of d levels whose shell isn't full, DD-RSH-CAM's gap can be far too wide: by 1 to 3 eV in the monoxides from MnO to NiO (Liu et al., 2020, J. Phys.: Condens. Matter 32, 015502). In our tests it is 0.7 eV too wide in TiO₂, whose shell is empty, and in LiCoO₂, whose cobalt has no moment, it is 6.5 eV where HSE06 gives 4.2."], "caution": "Some of these results are doubtful; see the notes after them.", "structure": {"cell": {"a": 3.762, "b": 6.513, "c": 12.418}, "sites": [["Zr", "2a", 0, 0.0804, 0], ["Zr", "2a", 0, 0.4146, 0.4987], ["Se", "2a", 0, 0.4163, 0.1253], ["Se", "2a", 0, 0.7491, 0.8703], ["Se", "2a", 0, 0.75, 0.3713], ["S", "2a", 0, 0.0837, 0.6108]], "relaxed_in": "r²SCAN+rVV10", "starting_structure": "a calculated one from the Open Quantum Materials Database"}, "values": {"host_band_gap_eV": 1.26, "stable_charges": [2, 1, 0], "further_charges_may_be_stable": true, "transition_levels": [{"charges": "+2/+1", "above_valence_band_eV": 0.96, "below_conduction_band_eV": 0.3}, {"charges": "+1/0", "above_valence_band_eV": null, "below_conduction_band_eV": null}]}, "ground_state": {"method": "r²SCAN+rVV10", "program": "our DFT code", "energy_above_hull_meV_per_atom": 7, "magnetic_order": "none"}, "notes_on_the_results": {"notes": ["Charges from +2 to 0 were calculated, in a supercell of 48 atoms whose images lie 10.0 Å apart. There, at one mean-value k-point, away from Γ, VASP relaxed five defect structures with PBEsol, and then, with r²SCAN+rVV10, the best at each charge that the defect held. A relaxation stops, often at its first step in the second functional, once it is predicted to gain under 4 meV more in the first or 8 meV in the second, and that gain is counted. One that runs out of steps may have up to 50 meV left. The size correction (after Kumagai and Oba) uses a static permittivity taken as 6 to 51 by axis. In our DFT code's perturbation theory with r²SCAN a polar vibration is too near zero in frequency to fix the permittivity, and that vibration is taken as real and very soft.", "As the Fermi level rises through the gap, the defect's charge goes from +2 to +1, then 0. (+2/+1) lies 0.96 eV above the valence-band top and 0.30 eV below the conduction-band bottom. (+1/0) isn't settled: at a charge of 0, a further electron may well be held like the one before it, but this method can't show by how much. It isn't known whether the defect can turn negative.", "Counting from the valence-band top, the study from r²SCAN+rVV10's energies, in HSE06's gap of 1.2 eV, has (+2/+1) at 0.85 eV; (+1/0) at 1.16 eV. That puts (+2/+1) 0.33 eV and (+1/0) 0.02 eV below HSE06's conduction-band bottom. Not all of that study's levels are settled.", "At a charge of +2, its 3 nearest Zr (at first 2.56 Å away) move about 0.35 Å outwards. At a charge of +1, with one unpaired electron and 85% of the atoms' spin on seven Zr, its 3 nearest Zr (at first 2.56 Å away) move about 0.35 Å outwards.", "These further numbers aren't settled. By DD-RSH-CAM's own states, at +2, +1 and 0, (+1/0) lies 0.07 eV inside the conduction band.", "The remaining notes are on the crystal's structure and ground state.", "At its size, the gap in r²SCAN+rVV10 is typically 20 to 40% too narrow, by our tests, and can be under half the real one."]}, "run_times": {"this_property": ["Our DFT code, r²SCAN DFPT permittivity and Born charges with their ground state (12 atoms, 80 k-points, 336-point k-mesh for the density and further k-points of its own for the field's response): 3.0 min on 16 vCPUs (AMD EPYC).", "Our DFT code, RPA@r²SCAN dielectric matrix at one q-point with its ground state (12 atoms, 2 k-points, 1,269 empty bands, 150 eV screening cutoff): 48 s on 16 vCPUs (Intel Xeon).", "Our DFT code, DD-RSH-CAM single point (12 atoms, 48 k-points): 4.0 min on 16 vCPUs (Intel Xeon).", "Our DFT code, r²SCAN single point, 2 runs (12 atoms): 13 s (30 k-points) and 25 s (150 k-points) on 4 vCPUs (AMD EPYC).", "Our DFT code, r²SCAN single point with band energies (12 atoms, 80 k-points, bands at 98 k-points): 24 s on 16 vCPUs (AMD EPYC).", "Our DFT code, r²SCAN single point with band energies (12 atoms, 80 k-points, bands at 9 k-points): 17 s on 4 vCPUs (AMD EPYC).", "Our DFT code, HSE06 single point (12 atoms, 48 k-points): 2.5 min on 16 vCPUs (Intel Xeon).", "Our DFT code, r²SCAN single point with band energies (12 atoms, 64 k-points, bands at 4 k-points): 19 s on 4 vCPUs (Intel Xeon).", "Our DFT code, r²SCAN DFPT Γ-point phonons, permittivity and Born charges with their ground state (12 atoms, 80 k-points, 336-point k-mesh for the density and further k-points of its own for the field's response): 5.3 min on 16 vCPUs (Intel Xeon).", "pydefect, finite-size charge corrections, 7 runs: 2 to 4 s each on 4 vCPUs (AMD EPYC), summing to 23 s.", "Its runs, timed or not, include those on the perfect crystal, and the semilocal search for the defect's structures."]}}